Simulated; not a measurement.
{"formula": "Cu2WO4", "space_group": "P-1", "property": "point defect", "of": {"defect": "Cl on O's site", "site": ["O", "2i", 0.489, 0.4536, 0.658]}, "method": {"name": "r²SCAN supercell at one k-point, searched from several starting structures in PBEsol, relaxed in VASP, given its energies by single points in our DFT code, corrected for its size, and set against HSE06's band edges", "program": "VASP 6.6.1 for the supercells' structures, with our DFT code for their energies, our DFT code for the band edges and the permittivity, and pydefect 0.10.1 for the correction", "known_error": "Twenty donors' levels were 0.15 eV from measured ones on average, but the seven deeper than 0.1 eV were 0.4 off and the worst 1.4; formation energies were 0.5 eV off for Schottky and Frenkel pairs, nearly all in halides, and a like calculation of neutral oxygen vacancies was 0.8 eV off. All those tests but the oxygen vacancies' had VASP's energies for the supercells, and not our DFT code's. The cells weren't relaxed again in our DFT code, which would usually change the energies only slightly. A capture's relaxation and emission peak are more sensitive to that."}, "notes": ["Only the nearest neighbours are listed, so longer bonds may be left out.", "The remaining notes are on the crystal's structure and ground state.", "r²SCAN binds monovalent Cu in oxides too weakly against divalent Cu and the metal, by about 0.1 eV for each Cu atom in our test against measurement. So it makes Cu₂O unstable against CuO and Cu, though the real one is stable.", "r²SCAN puts Cu's and Ag's filled d levels too high, so such a compound's gap is typically 0.8 to 1.5 eV too narrow, and can close."], "caution": "Some of these results are doubtful; see the notes after them.", "structure": {"cell": {"a": 5.861, "b": 7.89, "c": 8.142, "alpha": 110.19, "beta": 95.1, "gamma": 93}, "sites": [["Cu", "1a", 0, 0, 0], ["Cu", "1b", 0, 0, 0.5], ["Cu", "2i", 0.1283, 0.3617, 0.0481], ["Cu", "2i", 0.143, 0.2423, 0.3368], ["Cu", "2i", 0.2193, 0.7041, 0.4013], ["W", "2i", 0.3475, 0.638, 0.7747], ["W", "2i", 0.4913, 0.072, 0.8201], ["O", "2i", 0.1341, 0.6645, 0.6025], ["O", "2i", 0.1389, 0.5415, 0.8754], ["O", "2i", 0.2493, 0.0652, 0.6696], ["O", "2i", 0.2801, 0.8215, 0.2472], ["O", "2i", 0.2921, 0.9226, 0.9488], ["O", "2i", 0.4196, 0.2871, 0.0086], ["O", "2i", 0.4342, 0.1735, 0.2867], ["O", "2i", 0.489, 0.4536, 0.658]], "relaxed_in": "r²SCAN", "starting_structure": "a calculated one from the Materials Project"}, "values": {"host_band_gap_eV": 2.34, "stable_charges": [1, 0, -1], "transition_levels": [{"charges": "+1/0", "above_valence_band_eV": 1.27, "below_conduction_band_eV": 1.06}, {"charges": "0/-1", "above_valence_band_eV": 1.89, "below_conduction_band_eV": 0.45}], "formation_energy_with_fermi_level_at_valence_band_top_eV": {"+1": 0.86, "0": 2.13, "-1": 4.02}, "formation_energy_with_fermi_level_in_mid_gap_eV": 2.03, "growth_for_these_energies": {"favours_the_defect": "most", "chemical_potentials_from_elements_at_0_K_eV": {"Cl": -1.2, "O": -1.54}, "in_equilibrium_with": ["the phases into which the crystal would decompose, in its place", "Cl₂ gas at 1000 K and 1 bar", "elemental Cu", "solid WO₃ from the Materials Project"]}, "unpaired_electrons": {"+1": 0, "0": 1, "-1": 0}, "capture_of_a_carrier": {"charge_before": 0, "captures": "hole", "zero_phonon_line_eV": 1.27, "relaxation_energy_eV": 0.35, "mean_phonon_energy_meV": 54, "huang_rhys_factor": null, "classical_barrier_to_nonradiative_capture_eV": null, "emission_peak_if_radiative_eV": 0.92, "emission_width_at_300_K_eV": 0.37}}, "ground_state": {"method": "r²SCAN", "program": "our DFT code", "energy_above_hull_meV_per_atom": 54, "magnetic_order": "none"}, "notes_on_the_results": {"notes": ["Charges from +1 to −1 were calculated, in a supercell of 84 atoms whose images lie 10.1 Å apart. There, at one mean-value k-point, away from Γ, VASP relaxed eleven defect structures with PBEsol, and then, with r²SCAN, the best at each charge that the defect held. A relaxation stops, often at its first step in the second functional, once it is predicted to gain under 4 meV more in the first or 8 meV in the second, and that gain is counted. One that runs out of steps may have up to 50 meV left. The size correction (after Kumagai and Oba) uses a static permittivity of 10.8 to 12.5 by axis. Of three sites it is on the one that is lowest at a charge of +1, by 0.11 and 0.89 eV in PBEsol. Its other charges were started only there, and on another site its levels may differ. Of the eight sites that O has, only three were calculated.", "Aligned by the mean electrostatic potential, HSE06's valence-band top lies 0.76 eV below r²SCAN's, and its conduction-band bottom 0.28 eV above r²SCAN's, whose gap is 1.29 eV with the supercell's settings. These values leave out spin–orbit coupling, which narrows the ground state's gap by 0.05 eV. Unless it is said below, a deep level stays put while those edges move, so its depth changes by that edge's shift.", "The formation energies and levels are from single points in our DFT code with r²SCAN, at the same k-point, on the structures that VASP relaxed: the perfect cell's and the defect's at charges of +1, 0 and −1. The elements' energies are our DFT code's too, as the chemical potentials are. The structures, the spins, the orbitals that decide which states count and the relaxation that follows a capture are VASP's. So are r²SCAN's own gap and band edges above.", "At a charge of +1, it has 1 W at 2.34 Å and 2 Cu at 2.51 to 2.83 Å, where O had 1 W at 1.74 Å and 1 Cu at 2.16 Å. At a charge of 0, with one unpaired electron and 76% of the atoms' spin on one W, it has 1 W at 2.34 Å, 2 Cu at 2.51 to 2.65 Å and 1 O at 2.82 Å, where O had 1 W at 1.74 Å and 1 Cu at 2.16 Å, and lies 0.4 Å off the site. At a charge of −1, it has 1 W at 2.37 Å and 2 Cu at 2.45 to 2.79 Å, where O had 1 W at 1.74 Å and 1 Cu at 2.16 Å.", "These energies put the crystal 54 meV per atom above its competing phases of other formulas, so it is taken as level with them, which narrows the chemical potentials' range or fixes them.", "At a charge of 0 the defect can capture a hole from the valence-band top, which frees 1.27 eV. The atoms then move, by 2.8 amu^½ Å in mass-weighted distance, and give 0.35 eV to phonons, so the emission peaks at 0.92 eV. Of that relaxation, 0.12 eV is the correction for the cell's size, mostly for the ions' polarisation beyond it. The motion and its forces are only those within the cell. By the forces that set off that motion, the phonons' mean energy is 54 meV. That makes the band 0.33 eV wide at half its height in the cold, and 0.37 eV at 300 K. The classical barrier to capture and the Huang–Rhys factor are too sensitive to the small forces that were left on the initial structure to be given. Any error in HSE06's gap passes into these energies. Stiff modes rule the phonons' mean energy, so a Huang–Rhys factor made from it would be a lower bound. In our tests in GaN, this method's emission peaks were 0.15 to 0.9 eV too low.", "Cl₂ and O₂ are taken as no richer than at 1000 K and 1 bar, and all else is at 0 K. No growth is in equilibrium with so unstable a crystal. Its own atoms' chemical potentials are on average 0.05 eV higher than those that are used, and one element's may be several times that, which would shift the formation energies, but not the levels.", "The remaining notes are on the crystal's structure and ground state.", "Learned potentials relaxed some other structures of this formula and put them higher, and DFT didn't calculate them, so one may still be lower."]}, "run_times": {"this_property": ["Our DFT code, r²SCAN single point (28 atoms, 36 k-points): 11 s on 16 vCPUs (AMD EPYC).", "Our DFT code, r²SCAN single point, 4 runs (84 atoms, 1 k-point): from 38 s to 2.9 min (spin-polarised) on 4 vCPUs (Intel Xeon), summing to 6.9 min.", "Our DFT code, HSE06 single point with band energies (28 atoms, 48 k-points, bands at 4 k-points): 4.4 min on 32 vCPUs (AMD EPYC).", "Our DFT code, r²SCAN single point with band energies (28 atoms, 60 k-points, bands at 4 k-points): 11 s on 16 vCPUs (AMD EPYC).", "Our DFT code, r²SCAN DFPT Γ-point phonons, permittivity and Born charges with their ground state (28 atoms, 72 k-points, further k-points of its own for the field's response): 3.0 min on 16 vCPUs (AMD EPYC).", "pydefect, finite-size charge corrections, 12 runs: 2 to 3 s each on 4 vCPUs, summing to 28 s.", "Its runs, timed or not, include those on the perfect crystal, and any on an element, but not those behind its hull of competing phases."]}}